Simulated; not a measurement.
{"formula": "Sc3Ni2In3", "space_group": "P-62m", "property": "electric field gradients and quadrupole couplings", "method": {"name": "r²SCAN", "program": "our DFT code", "known_error": "In our tests on 74 crystals, 83 quadrupole couplings of various elements lay typically 10% from the measured ones, and within 25% four times in five, though small ones can be far off."}, "notes": ["The gradients are for atoms at rest. Vzz is the tensor's principal value of largest size. A coupling is the size of eQVzz/h, for the isotope's tabulated quadrupole moment Q (Stone, IAEA, INDC(NDS)-0833, 2021).", "Spin–orbit coupling is left out, which can move the gradients at and beside In. In our tests it moved some heavy elements' by next to nothing, and Bi's in Bi₂Se₃ by over half.", "The gradient at Ni is less sure than the known error says. In our repeats of gradients over 0.3 × 10²¹ V/m² that passed our other checks, our DFT code's and VASP's sizes differed by over a quarter at 17 of 48 sites of Ni and 12 of 44 of Ir, against 4% of all others."], "caution": "Some of these results are doubtful; see the notes after them.", "values": {"sites": {"Sc": {"Vzz_1e21_V_per_m2": 2.7, "asymmetry": 0.22, "isotope": "45Sc", "quadrupole_coupling_size_MHz": 14.4, "highest_NQR_line_MHz": 3.06}, "Ni": {"Vzz_1e21_V_per_m2": 4.5, "asymmetry": 0.0, "isotope": "61Ni", "quadrupole_coupling_size_MHz": 17.6, "highest_NQR_line_MHz": 8.81}, "In": {"Vzz_1e21_V_per_m2": -10.9, "asymmetry": 0.49, "Vzz_axis": "at right angles to c", "isotope": "115In", "quadrupole_coupling_size_MHz": 204, "highest_NQR_line_MHz": 33.4}}}, "structure": {"cell": {"a": 7.23, "c": 3.349}, "sites": [["Sc", "3f", 0.4204, 0, 0], ["Ni", "2d", "1/3", "2/3", 0.5], ["In", "3g", 0.7585, 0, 0.5]], "relaxed_in": "r²SCAN", "starting_structure": "a calculated one from the Alexandria database"}, "ground_state": {"method": "r²SCAN", "program": "our DFT code", "energy_above_hull_meV_per_atom": 20, "magnetic_order": "none"}, "notes_on_the_results": {"notes": ["By Löwdin's projections, In's p orbital along the axis of Vzz holds 0.99 electrons, and the two across it 0.78 each on average. These counts move charge from anions to cations, so they compare only between sites with like neighbours, and to about 0.03 electron. In our tests such counts followed large changes of a gradient, but not always those of about 10%.", "At Sc and Ni, a coarser mesh of k-points may change the gradient by up to a quarter, or by 0.04 × 10²¹ V/m² where it is small."]}, "run_times": {"this_property": ["Our DFT code, r²SCAN single point with electric field gradients (8 atoms, 3,456 k-points): 22 s on 16 vCPUs (AMD EPYC).", "Our DFT code, r²SCAN single point with electric field gradients (8 atoms, 1,539 k-points): 36 s on 4 vCPUs (AMD EPYC).", "Our DFT code, r²SCAN single point (8 atoms, 735 k-points): 31 s on 4 vCPUs (AMD EPYC).", "Together these used 10 vCPU-minutes."]}}